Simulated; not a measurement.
{"formula": "K2PbBe2F8", "space_group": "R-3m", "property": "relaxed structure and formation energy", "method": {"name": "r²SCAN", "program": "dft", "known_error": "On oxides and halides in our tests, it missed measured formation enthalpies by 0.07 eV per atom and volumes by 1% on average. Its competing phases and elements may have used any of our builds. Put on one zero, their energies agreed within 0.13 meV per atom in nine of ten, but about one magnetic run in fifty ended in another state."}, "notes": ["A learned potential took the relaxation's first steps, and DFT finished it. No distortion of lower symmetry was looked for, except any that an order of spins or orbitals brings, so the crystal may be unstable against one.", "The values with spin–orbit coupling rest on a further run, with no atom moved. All the others leave it out. In our tests on four compounds of Pb, formation energies lay 0.12 eV per atom below measured enthalpies on average without the coupling, and 0.03 below with it.", "The hull is built from a list of measured and predicted phases of these elements, in the same method. Most of those were relaxed by a learned potential and then loosely by DFT, which in a few left the potential's cell as it was.", "Without spin–orbit coupling, which lowers free atoms of Tl, Pb, Bi and Po, the cohesive energy is too high.", "A label such as F1 counts that element's sites, in the structure's order.", "The formation energy is relative to bcc K, fcc Pb, hcp Be and F₂ molecules.", "Our list of phases has no other structure of this formula, so none was compared.", "Without spin–orbit coupling, the gap in r²SCAN of a halide of Tl or Pb is typically about 10% too narrow.", "With spin–orbit coupling a gap in r²SCAN is usually too narrow, so it needn't be nearer the real one than the gap without."], "values": {"formation_energy_eV_per_atom": -3.215, "energy_above_hull_meV_per_atom": 0, "cohesive_energy_eV_per_atom": 4.69, "band_gap_eV": 6.14, "gap_is_direct": false, "least_direct_gap_eV": 6.24, "density_g_per_cm3": 4.39, "volume_Å3_per_atom": 13.26, "magnetic_order": "none", "formation_energy_with_spin_orbit_eV_per_atom": -3.184, "band_gap_with_spin_orbit_eV": 5.45, "least_direct_gap_with_spin_orbit_eV": 5.55, "dimensions_of_bonding": 3, "is_polar": false, "nearest_neighbours_Å": {"Be–F": 1.54, "Pb–F": 2.55, "K–F": 2.57}, "neighbours": {"K": "10 F (1 at 2.57, 3 at 2.75 and 6 at 2.80 Å)", "Pb": "6 F at 2.55 Å", "Be": "4 F (1 at 1.54 and 3 at 1.55 Å) [BeF₄ tetrahedron]", "F1": "1 Be at 1.54 Å and 1 K at 2.57 Å", "F2": "1 Be at 1.55 Å, 1 Pb at 2.55 Å and 3 K (1 at 2.75 and 2 at 2.80 Å)"}, "shortest_distances_of_other_pairs_Å": {"K–Be": 3.36, "Pb–Be": 3.43, "K–K": 3.45, "Be–Be": 3.97}, "lowest_mixture_of_other_formulas": [{"formula": "K2BeF4", "space_group": "Pnma", "share_of_atoms": 0.538, "formation_energy_eV_per_atom": -3.322, "structure_is_from": "the Materials Project"}, {"formula": "PbBeF4", "space_group": "P2_1/c", "share_of_atoms": 0.462, "formation_energy_eV_per_atom": -3.066, "structure_is_by_analogy": true}], "energy_above_that_mixture_meV_per_atom": -11}, "measured": ["Measured at an unlisted temperature: a = 5.455 Å and c = 20.500 Å (Bulletin de la Societe Francaise de Mineralogie et de Cristallographie 93, 260, 1970; COD 1534088). The relaxed volume is 2.1% smaller. In the measured cell, the relaxed fractional coordinates put every atom within 0.09 Å of its measured place.", "Measured: density 4.29 g/cm³ (palmierite type, X-ray diffraction).", "Measured: volume 13.55 Å³/atom (diffraction)."], "structure": {"cell": {"a": 5.401, "c": 20.465}, "sites": [["K", "6c", 0, 0, 0.2025], ["Pb", "3a", 0, 0, 0], ["Be", "6c", 0, 0, 0.403], ["F", "6c", 0, 0, 0.3279], ["F", "18h", 0.1566, 0.8434, 0.5717]], "relaxed_in": "r²SCAN", "before_relaxation": {"source": "a measured one from the Crystallography Open Database", "space_group": "R-3m", "cell": {"a": 5.455, "c": 20.5}, "sites": [["K", "6c", 0, 0, 0.206], ["Pb", "3a", 0, 0, 0], ["Be", "6c", 0, 0, 0.407], ["F", "6c", 0, 0, 0.33], ["F", "18h", 0.154, 0.846, 0.569]]}}, "notes_on_the_results": {"notes": ["Through its 6 F, Pb shares corners with 6 Be. Through its 4 F, Be shares corners with 3 Pb. That count leaves out K.", "The relaxed crystal is itself among the listed phases, one from the Materials Project, and the Materials Project or the COD lists a sample in its space group.", "No moments survive from a start with parallel spins.", "The band gap is indirect, from a point near k = (0.25, 0.37, 1) to the zone-boundary point k = (0.5, 0, 0.5). The least direct gap lies at the zone-boundary point k = (0.5, 0, 0.5). Here k is in the reciprocal axes of the conventional cell."]}, "run_times": {"relaxation_and_ground_state": ["r²SCAN single point, 2 runs (13 atoms): 5 s (49 k-points) and 9 s (108 k-points, spin-polarised) on 4 vCPUs (AMD EPYC).", "r²SCAN relaxation (13 atoms, 108 k-points, 7 steps): 13 s on 4 vCPUs (AMD EPYC).", "r²SCAN relaxation (13 atoms, 245 k-points, 2 steps): 5 s on 16 vCPUs (AMD EPYC).", "r²SCAN single point with band energies, 3 runs (13 atoms, 108 k-points): from 6 s (bands at 22 k-points) to 13 s (bands at 31 k-points) on 4 vCPUs (AMD EPYC), summing to 30 s.", "r²SCAN+SOC single point with band energies, 2 runs (13 atoms, 49 k-points): 7 s (bands at 10 k-points) and 7 s (with a search for the band edges over many further k-points) on 16 vCPUs (AMD EPYC).", "Together these used 8.9 vCPU-minutes."]}}